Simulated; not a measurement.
{"formula": "Hf5B6", "space_group": "Cmmm", "property": "optical response and colour of a metal", "method": {"name": "r²SCAN", "program": "dft", "known_error": "In our tests on 21 metals, its reflectance near 633 nm missed the measured one by 4 percentage points in the median, but by 19 to 28 in copper, TiN and AuAl₂, and in an earlier test by 38 in VN."}, "notes": ["The spectrum is that of independent particles, without local fields or spin–orbit coupling. The free electrons' damping isn't calculated, but taken as 0.1 eV. The transitions between bands are smeared by 0.1 eV, and their lifetimes, which would smooth peaks and dips, are left out.", "A reflectance is a flat surface's at normal incidence, and the colour is that of its mirror reflection in daylight. They and ε are means over polarisations. The film is free-standing and has that mean ε, and the sunlight is AM1.5G. The sphere is far smaller than the wavelength, and a value for a range is a mean over photon energy.", "The lowest plasmon is taken as the first energy at which ε₁ rises through zero with an ε₂ under 2, or under 5 if that zero is sharp. The strongest peak of energy loss can lie far higher. Over 8 eV ε₁ often grazes zero, so the plasmon can be many eV wide, and another zero could have counted. Its energy hasn't been tested against measurement."], "structure": {"cell": {"a": 3.194, "b": 23.787, "c": 3.496}, "sites": [["Hf", "2a", 0, 0, 0], ["Hf", "4i", 0, 0.3874, 0], ["Hf", "4j", 0, 0.1949, 0.5], ["B", "4i", 0, 0.2712, 0], ["B", "4j", 0, 0.0788, 0.5], ["B", "4j", 0, 0.4616, 0.5]], "relaxed_in": "r²SCAN", "starting_structure": "a calculated one, made by putting other elements into a structure from the Materials Project or the Crystallography Open Database and relaxing it with the learned potential PET-OMat"}, "values": {"unscreened_plasma_energy_of_free_electrons_eV": 4.27, "least_unscreened_plasma_energy_over_polarisations_eV": 2.83, "polarisation_of_plasmon_and_onset": "along a", "lowest_plasmon_eV": 21.46, "interband_onset_eV": null, "reflectance_percent": {"450 nm": 39, "550 nm": 42, "633 nm": 43, "650 nm": 43}, "permittivity_at_633_nm": {"ε1": 4.0, "ε2": 14}, "interband_ε2": {"0.5 eV": 34, "0.75 eV": 26, "1 eV": 25, "1.25 eV": 21, "1.5 eV": 14, "2 eV": 14, "3 eV": 11, "5 eV": 9.4}, "colour_CIELAB": {"L*": 71, "a*": 0, "b*": 4, "C*": 4}, "sunlight_absorbed_by_an_opaque_piece_percent": 49, "daylight_through_a_10_nm_film_percent": 34, "width_of_hyperbolic_range_eV": 0.0, "absorption_of_a_small_sphere_in_water_um2_per_um3": {"400 to 700 nm": 15, "700 to 1350 nm": 7.8}, "mean_interband_ε2_from_800_to_2500_nm": 23}, "ground_state": {"method": "r²SCAN", "program": "dft", "energy_above_hull_meV_per_atom": 17, "magnetic_order": "none"}, "notes_on_the_results": {"notes": ["The free electrons' plasma energy is 4.27 eV (6.0 along a, 2.8 along b and 3.3 along c). The plasmon is given for light polarised along a, where the crystal conducts best. That polarisation's ε₁ first rises through zero at 1.71 eV, but with an ε₂ of 9.2 that is too damped to count as a plasmon. The lowest zero that is sharp, or has little loss, is the plasmon at 21.46 eV.", "For light polarised along a, the ε₂ of the transitions between bands is already over 1 at 0.3 eV, the lowest energy that is looked at, so no onset is given. A clear window, in which it stays under 1 just above the plasmon, is looked for only where the plasmon lies under 5 eV.", "At 633 nm, depending on the polarisation, it reflects 39% along a, 48% along b and 43% along c, a contrast of 10 points by the unrounded values.", "The absorption of a small sphere of it in water has no strong, clear peak between 0.5 and 5 eV, but rises to 44 μm² per μm³ by 5 eV. The sphere's plasmon needs ε₁ near −3.5 and a small ε₂.", "From 0.68 eV to 1.70 eV, ε₁ is negative for one polarisation and positive for another, and that is the widest of several such stretches. But to count as hyperbolic it has to be larger in size than ε₂ in both, and no such range is 0.05 eV wide. Within that stretch it comes nearest at 1.62 eV, where ε is −2.3 + 9.2i along a, 3.5 + 16i along b and 2.9 + 14i along c."]}, "run_times": {"this_property": ["r²SCAN single point with independent-particle optics (11 atoms, 585 k-points, 68 empty bands): 51 min on 4 vCPUs (Intel Xeon)."]}}